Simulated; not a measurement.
{"formula": "BaCu6Ge2S8", "space_group": "Pbcm", "property": "point defect", "of": {"defect": "Cu on Ge's site", "site": ["Ge", "4c", 0.0082, 0.25, 0]}, "method": {"name": "r²SCAN supercell at one k-point, searched from several starting structures in PBEsol, corrected for its size, and set against HSE06's band edges", "program": "VASP 6.6.1, with our DFT code for the band edges and the permittivity, and pydefect 0.10.1 for the correction"}, "notes": ["Where Cu has a partly filled d or f shell, its levels are less sure, since r²SCAN misplaces such a shell.", "Each charge's spin was chosen at a k-point that splits degenerate levels, and in PBEsol unless another came close there, so a higher one may be the true one. Only the nearest neighbours are listed, so longer bonds may be left out.", "The remaining notes are on the crystal's structure and ground state.", "r²SCAN puts Cu's and Ag's filled d levels too high, so such a compound's gap is typically 0.6 to 1.1 eV too narrow, and can close."], "caution": "Some of these results are doubtful; see the notes after them.", "structure": {"cell": {"a": 6.109, "b": 11.979, "c": 17.485}, "sites": [["Ba", "4d", 0.0693, 0.2281, 0.25], ["Cu", "8e", 0.0517, 0.0042, 0.6285], ["Cu", "8e", 0.4424, 0.5926, 0.5469], ["Cu", "8e", 0.4924, 0.2059, 0.1247], ["Ge", "4c", 0.0082, 0.25, 0], ["Ge", "4d", 0.4566, 0.9573, 0.25], ["S", "4d", 0.1903, 0.4962, 0.25], ["S", "4d", 0.4219, 0.7716, 0.25], ["S", "8e", 0.2251, 0.63, 0.0556], ["S", "8e", 0.2285, 0.1656, 0.584], ["S", "8e", 0.3128, 0.0269, 0.1404]], "relaxed_in": "r²SCAN", "starting_structure": "a calculated one from the Materials Project"}, "values": {"host_band_gap_eV": 2.09, "stable_charges": null, "transition_levels": [{"charges": "0/-1", "above_valence_band_eV": null, "below_conduction_band_eV": null}, {"charges": "-1/-2", "above_valence_band_eV": null, "below_conduction_band_eV": null}, {"charges": "-2/-3", "above_valence_band_eV": null, "below_conduction_band_eV": null}], "formation_energy_with_fermi_level_at_valence_band_top_eV": {"0": null, "-1": null, "-2": null, "-3": 4.83}, "formation_energy_with_fermi_level_in_mid_gap_eV": null, "growth_for_these_energies": {"favours_the_defect": "most", "chemical_potentials_from_elements_at_0_K_eV": {"Cu": 0.0, "Ge": -0.68}, "in_equilibrium_with": ["the phases into which the crystal would decompose, in its place", "elemental Cu", "solid Cu₃GeS₄ from Alexandria", "solid BaCu₂GeS₄ from the Materials Project", "solid BaCu₃S₃ from Alexandria"]}, "opposite_growth": {"chemical_potentials_from_elements_at_0_K_eV": {"Cu": 0.0, "Ge": 0.0}, "in_equilibrium_with": ["the phases into which the crystal would decompose, in its place", "elemental Cu", "elemental Ge"], "adds_to_formation_energy_eV": 0.68}, "unpaired_electrons": {"0": 1, "-1": 2, "-2": 1, "-3": 0}}, "ground_state": {"method": "r²SCAN", "program": "our DFT code", "energy_above_hull_meV_per_atom": 24, "magnetic_order": "none"}, "notes_on_the_results": {"notes": ["Charges from +3 to −3 were calculated, in a supercell of 136 atoms whose images lie 12.2 Å apart. There, at one mean-value k-point, away from Γ, VASP relaxed 23 defect structures with PBEsol, and then, with r²SCAN, the best at each charge that the defect held. A relaxation stops, often at its first step in the second functional, once it is predicted to gain under 4 meV more in the first or 8 meV in the second, and that gain is counted. One that runs out of steps may have up to 50 meV left. The size correction (after Kumagai and Oba) uses a static permittivity of 11.2 to 12.6 by axis. Of two sites it is on the one that is lowest at a charge of −3, by 0.08 eV in PBEsol. Its other charges were started only there, and on another site its levels may differ.", "Aligned by the mean electrostatic potential, HSE06's valence-band top lies 0.71 eV below r²SCAN's, and its conduction-band bottom 0.17 eV above r²SCAN's, whose gap is 1.21 eV with the supercell's settings. Unless it is said below, a deep level stays put while those edges move, so its depth changes by that edge's shift.", "It isn't clear whether one of its orbitals shifts with a band edge from r²SCAN to HSE06, which leaves its donor level unsettled.", "At a charge of −3, it has 4 S at 2.28 Å, where Ge had 4 S at 2.24 Å. At a charge of −2, with one unpaired electron and 31% of the atoms' spin on one Cu, it has 4 S at 2.25 to 2.29 Å, where Ge had 4 S at 2.24 Å. At a charge of −1, with two unpaired electrons, it has 4 S at 2.26 Å, where Ge had 4 S at 2.24 Å. At a charge of 0, with one unpaired electron and 40% of the atoms' spin on one Cu and two S, it has 4 S at 2.22 to 2.26 Å, where Ge had 4 S at 2.24 Å. At a charge of +1, with two unpaired electrons and 31% of the atoms' spin on two Cu and two S, it has 4 S at 2.25 Å, where Ge had 4 S at 2.24 Å.", "These energies put the crystal 24 meV per atom above its competing phases of other formulas, which is within the functional's error, so it is taken as level with them, which narrows the chemical potentials' range or fixes them.", "The following capture's numbers are only for information, and aren't settled, since the energy of one of its two charges isn't. At a charge of 0 the defect can capture an electron from the conduction-band bottom, which frees 1.13 eV. The atoms then move, by 1.8 amu^½ Å in mass-weighted distance, and give 0.08 eV to phonons, so the emission peaks at 1.05 eV. Of that relaxation, 0.04 eV is the correction for the cell's size, mostly for the ions' polarisation beyond it. The motion and its forces are only those within the cell. They relax too little within the cell for the phonons' energy to be told from noise, but by a classical estimate the band is 0.15 eV wide at half its height at 300 K. As it came, that energy is 24 meV, for a Huang–Rhys factor of 3.2, which is only for information. The two states' parabolas cross 3.6 eV up, which is the classical barrier to capture without light. Any error in HSE06's gap passes into these energies. This isn't the light of a transition within Cu's own d or f shells, which wasn't calculated. With so little relaxation the barrier can't be told from noise either. In our tests in GaN, this method's emission peaks were 0.15 to 0.9 eV too low.", "This method gives each carrier all of its band edge's move from r²SCAN to HSE06, or none of it, though a carrier may really take a part. Carriers that several atoms near the defect share are given none, which may leave the calculated state too low at a charge of +3, +2, +1, 0, −1 and −2. Carriers in a wide orbital are given all of it, which raises the calculated state by 2.8 eV at a charge of +3 and 2.1 eV at +2, and may be too much. So the energy at a charge of +3, +2, +1, 0, −1 or −2 turns on that, and isn't settled. That leaves the list of stable charges, the formation energy in mid-gap and the levels (+1/0), (0/−1), (−1/−2) and (−2/−3) unsettled.", "The energy at a charge of +1 turns on whether one of its orbitals shifts with a band edge from r²SCAN to HSE06, so neither that nor its levels are settled. Whether a charge more positive than 0 is stable isn't known, since that turns on an energy that this method can't give.", "With the Fermi level less than 0.48 eV below the conduction-band bottom its energy is below zero, so it would form until it had pushed the Fermi level back.", "With two or more holes, this defect may have a lower structure than the search found, since the atoms around it can then bond or move in more ways than were tried. So the values that this is likeliest to change aren't given, and the others are for the structures that were found."], "on_the_method": {"known_error": "This sort of defect wasn't checked systematically, but donors' levels deeper than 0.1 eV were 0.4 eV from measured ones on average, and anion vacancies' 0.6 eV; formation energies were 0.5 eV off for Schottky and Frenkel pairs, nearly all in halides, and a like calculation of neutral oxygen vacancies was 0.8 eV off."}}, "run_times": {"this_property": ["Our DFT code, r²SCAN single point (68 atoms, 8 k-points): 21 s on 16 vCPUs (AMD EPYC).", "Our DFT code, HSE06 single point with band energies (68 atoms, 4 k-points, bands at 3 k-points): 11 min on 32 vCPUs (AMD EPYC).", "Our DFT code, r²SCAN single point with band energies (68 atoms, 20 k-points, bands at 4 k-points): 33 s on 16 vCPUs (AMD EPYC).", "Our DFT code, r²SCAN DFPT Γ-point phonons, permittivity and Born charges with their ground state (68 atoms, 24 k-points, further k-points of its own for the field's response): 22 min on 16 vCPUs (AMD EPYC).", "pydefect, finite-size charge corrections, 36 runs: 2 to 11 s each on 4 vCPUs, summing to 1.9 min.", "Its runs, timed or not, include those on the perfect crystal, and any on an element, but not those behind its hull of competing phases."]}}